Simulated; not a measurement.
{"subject": "Segregation of C as an interstitial to the (101) twin boundary of TiSi2 (C54)", "series": ["Guests as interstitials at the (101) twin boundary of TiSi2 (C54), in which the guest changes", "C as an interstitial at the grain boundaries of TiSi2 (C54), in which the boundary changes"], "method": "Plane-wave PAW r²SCAN, at a cutoff of 390 eV, with no spin–orbit coupling, zero-point energy or entropy. The periodic cell has 168 sites and one guest for every 0.80 nm² of the boundary, 9.6 Å from its images. Its size is fixed, and its second boundary, whose atoms are held, is 14.5 Å away. The learned potential PET-MAD proposed forms at the boundary from 66 starts. r²SCAN relaxed 6 of those forms, mostly the likeliest to be lowest. The perfect crystal, in a cell of 96 sites, was searched likewise. Throughout, the perfect crystal included, the guest is an added atom. It may prefer another sort of site, which isn't compared here. A guest beside a vacancy wasn't tried, and a large one may lie lower there. Relaxations ran to 0.015 eV/Å, looser than the program's default, on 6 k-points with a Gaussian smearing of 0.25 eV. Each energy is a single point on 24 k-points, at a smearing of 0.15 eV, with a search for lower electronic states, extrapolated to no smearing. In those the program solves a few k-points and interpolates to the rest, which isn't its default, and the search's trials take a coarser mesh. The other cells' meshes are about as dense. The other methods are such single points on r²SCAN's lowest structures, scaled to their own volume of TiSi2: PBEsol (390 eV, lengths × 0.996) and RPBE (390 eV, lengths × 1.0114). Neighbours are an element's atoms up to 1.25 times as far as its nearest. A segregation energy is a form's energy less that of the guest's lowest form in the perfect crystal, so a negative one means that the boundary binds it. Whether the guest would dissolve or precipitate isn't tested.", "known_errors": "In our tests on 6 cases in conducting compounds, twice the area moved the lowest segregation energy by 0.03 eV on average (3% of the mean size, and at most 0.05 eV), and the change in the work of separation by 0.02 eV on average (2% of the mean size, and at most 0.03 eV). Harder searches on other potentials found a form over 0.05 eV lower, in the bulk or at the boundary, in 1 of 20 random cases, and on the faces in 1 of 20. The wider cells were of NiAl, RuAl and TiN, the searches were in those, ZrN and TaN, and neither had a silicide or an antisite. An added guest in a conducting compound has many forms. ", "lab_check": "Too few measurements could be compared to pass or fail our segregation energies in conducting compounds. Against the only one, a loosely measured free energy in NiAl, r²SCAN bound the guest too strongly, by 438% of the measured size.", "clean_boundary": {"method": "r²SCAN", "crystal": "C54", "disorientation_deg": 58.59, "energy_J_m2": 0.306, "excess_volume_A": -0.12, "work_of_separation_J_m2": 3.55, "roomiest_hole_radius_A": 1.76, "roomiest_hole_radius_in_the_bulk_A": 1.74, "repeat_in_coincidence_cells": 1, "found_by": "A search of 928 trials on interatomic potentials, ranked by the learned PET-MAD, varied the grains' slide, the boundary's number of atoms and its repeat, at the crystal's composition. r²SCAN relaxed the lowest candidates, and this is the lowest of those that ended soundly, or the simplest that ties with it."}, "in_the_perfect_crystal": [{"form": "interstitial", "r²SCAN": {"nearest_site_of_the_clean_cell_A": 1.63, "guest_to_neighbours_A": {"Si": [1.92, 1.92, 2.01, 2.01], "Ti": [2.51, 2.51, 2.57, 2.58]}, "guest_Voronoi_volume_A3": 8.9, "largest_move_of_the_host_A": 0.31, "guest_Bader_charge_e": -2.71}}, {"form": "interstitial", "r²SCAN": {"nearest_site_of_the_clean_cell_A": 1.44, "guest_to_neighbours_A": {"Si": [1.78, 1.78], "Ti": [1.89, 2.27, 2.27]}, "guest_Voronoi_volume_A3": 9.2, "largest_move_of_the_host_A": 0.36, "guest_Bader_charge_e": -2.46, "above_the_lowest_eV": 0.48}}], "at_the_boundary": [{"form": "interstitial, on the plane", "such_places_per_nm2": 4.98, "r²SCAN": {"nearest_site_of_the_clean_cell_A": 1.65, "guest_to_neighbours_A": {"Si": [1.85, 1.87, 1.88], "Ti": [2.07, 2.07, 2.35]}, "guest_Voronoi_volume_A3": 8.2, "largest_move_of_the_host_A": 0.29, "guest_Bader_charge_e": -2.78, "segregation_energy_eV": -1.05}}, {"form": "interstitial, 0.8 Å from the plane", "such_places_per_nm2": 9.95, "r²SCAN": {"nearest_site_of_the_clean_cell_A": 1.49, "guest_to_neighbours_A": {"Si": [1.85, 1.91, 1.97, 2.0], "Ti": [2.19, 2.44, 2.65]}, "guest_Voronoi_volume_A3": 8.5, "largest_move_of_the_host_A": 0.38, "guest_Bader_charge_e": -2.82, "segregation_energy_eV": -0.03}}, {"form": "interstitial, 2.5 Å from the plane", "such_places_per_nm2": 9.95, "r²SCAN": {"nearest_site_of_the_clean_cell_A": 1.58, "guest_to_neighbours_A": {"Si": [1.91, 1.92, 2.0, 2.01], "Ti": [2.45, 2.47, 2.61, 2.63]}, "guest_Voronoi_volume_A3": 8.8, "largest_move_of_the_host_A": 0.36, "guest_Bader_charge_e": -2.72, "segregation_energy_eV": 0.17}}, {"form": "interstitial, 3.6 Å from the plane", "such_places_per_nm2": 9.95, "r²SCAN": {"nearest_site_of_the_clean_cell_A": 1.64, "guest_to_neighbours_A": {"Si": [1.92, 1.92, 2.0, 2.01], "Ti": [2.48, 2.51, 2.57, 2.6]}, "guest_Voronoi_volume_A3": 8.8, "largest_move_of_the_host_A": 0.31, "guest_Bader_charge_e": -2.72, "segregation_energy_eV": 0.21}}, {"form": "interstitial, 1.6 Å from the plane", "such_places_per_nm2": 9.95, "r²SCAN": {"nearest_site_of_the_clean_cell_A": 1.59, "guest_to_neighbours_A": {"Si": [1.91, 1.91, 1.98, 2.0], "Ti": [2.44, 2.48, 2.57, 2.61]}, "guest_Voronoi_volume_A3": 8.7, "largest_move_of_the_host_A": 0.33, "guest_Bader_charge_e": -2.73, "segregation_energy_eV": 0.43}}], "lowest_form": {"segregation_energy_eV": {"r²SCAN": -1.05, "PBEsol": -0.94, "RPBE": -1.0}, "agreement": "The methods agree on the sign. In r²SCAN, PBEsol and RPBE the boundary binds the guest. They span 0.11 eV, or 10% of the largest."}, "cohesion": {"method": "The cell is parted at the weakest cut that was found for the clean boundary (others may be as weak) by 13 Å of vacuum, with a dipole correction, and relaxed. The change in the work of separation is the guest's energy on the faces less that in its lowest form at the boundary (Rice and Wang's measure), so a positive one strengthens it and a negative one embrittles it. This is ideal brittle parting, with no plasticity, and it matters only as far as the guest gathers there. r²SCAN relaxed 2 of the potential's forms on the faces.", "lab_check": "Too few measurements could be compared to pass or fail our changes to cohesion in conducting compounds. r²SCAN had the right sign for 0 of 2 guests that mechanical tests find to strengthen NiAl's boundaries, or for 2 of 2 with the guest left where the cut finds it. No other compound was checked.", "doubts": ["Some of these results are doubtful; see the notes after them."], "with_the_guest_in_its_lowest_form_on_or_just_under_either_face": {"form": "added, 0.3 Å beyond the outermost plane of a face that ends in Si and Ti", "r²SCAN": {"guest_to_neighbours_A": {"Si": [1.87, 1.88, 1.89], "Ti": [2.3, 2.34]}, "largest_move_of_the_host_A": 0.55, "guest_Bader_charge_e": -2.62, "change_in_work_function_eV": -0.11, "segregation_energy_eV": -2.31}, "change_in_work_of_separation_eV_per_guest": {"r²SCAN": -1.26, "PBEsol": -1.26, "RPBE": -1.22}, "at_this_coverage": {"r²SCAN": {"J_m2": -0.25, "percent_of_the_clean_work": -7.1}}, "agreement": "The methods agree on the sign. In r²SCAN, PBEsol and RPBE it lowers the work of separation of the boundary. They span 0.04 eV, or 3% of the largest."}, "with_the_guest_left_where_that_cut_finds_it": "the same form", "notes_on_the_results": {"doubts": ["The host's moves on the faces count from a stored cell, which moves by up to 0.6 Å with no guest.", "In r²SCAN, on the faces, the cell without the guest is magnetic, which may be an artefact."]}}, "structure": {"about": "The lowest form at the boundary, relaxed in r²SCAN, in Å, from the guest outwards. The boundary is normal to z.", "cell": [[8.228, 4.885, 0.0], [-8.228, 4.885, 0.0], [0.0, 0.0, 28.94]], "atoms": "C 0.00 0.00 0.00; Si -0.58 1.75 0.00; Si 1.43 -1.20 0.00; Si -1.54 -1.07 0.00; Ti -0.09 0.02 -2.06; Ti -0.09 0.02 2.07; Ti 1.97 1.28 0.00; Si 0.68 -2.44 2.10; Si 0.68 -2.44 -2.10; Si 0.68 2.49 2.10; Si 0.68 2.49 -2.10; Si -0.66 -3.37 0.00; Si 2.74 0.02 2.10; Si 2.74 0.02 -2.10; Si -2.86 0.03 2.05; Si -2.86 0.03 -2.05; Si -3.53 1.30 0.00; Ti -2.10 2.47 -1.99; Ti -2.10 2.47 1.99; Ti -2.11 -2.43 -2.05; Ti -2.11 -2.43 2.05; Si 1.34 3.74 0.00; Ti 2.00 -3.58 0.00; Ti 4.03 -1.14 0.00; Ti -4.21 -1.14 0.00; Si -0.81 -1.25 4.16; Si -0.81 -1.25 -4.16; Si 1.28 1.18 -4.18; Si 1.28 1.18 4.18; Si -1.41 1.22 -4.14; Si -1.41 1.22 4.14; Si 3.33 -2.42 -2.08; Si 3.33 -2.42 2.08; Si 3.32 2.47 -2.08; Si 3.32 2.47 2.08; Ti 2.00 -1.26 4.15; Ti 2.00 -1.26 -4.15; Si 4.69 1.31 0.00; Si -3.46 -1.26 -4.15; Si -3.46 -1.26 4.15; Si -0.80 3.65 4.12; Si -0.80 3.65 -4.12; Si -1.39 -3.68 -4.14; Si -1.39 -3.68 4.14; Si 1.27 -3.71 4.16; Si 1.27 -3.71 -4.16; Si 5.35 0.03 -2.07; Si 5.35 0.03 2.07; Ti 2.00 3.62 -4.15; Ti 2.00 3.63 4.15; Si -5.51 0.02 -2.07; Si -5.51 0.02 2.07; Ti 4.04 1.18 4.15; Ti 4.04 1.18 -4.15; Ti -4.19 1.18 -4.15; Ti -4.19 1.18 4.15; Si 0.65 -0.09 -6.23; Si 0.65 -0.09 6.23; Si 4.77 -1.27 4.16; Si 4.77 -1.27 -4.15; Ti -2.13 -0.08 -6.20; Ti -2.13 -0.08 6.20; Ti -0.07 2.36 -6.20; Ti -0.07 2.36 6.20; Ti -0.06 -2.54 -6.21; Ti -0.06 -2.53 6.21; Si 6.66 -0.83 0.00; Si 3.32 -0.10 -6.22; Si 3.32 -0.10 6.22; Si 2.72 2.35 -6.23; Si 2.72 2.35 6.23; Si -2.85 2.36 -6.22; Si -2.85 2.36 6.22; Si 2.72 -2.54 6.23; Si 2.72 -2.54 -6.23; Si -2.85 -2.53 -6.22; Si -2.85 -2.53 6.22; Si -4.90 -0.10 -6.23; Si -4.90 -0.10 6.23; Ti 8.13 0.02 -2.00; Ti 8.13 0.02 2.00; Si -0.79 1.09 -8.28; Si -0.79 1.09 8.28; Si 1.27 -1.37 -8.29; Si 1.27 -1.37 8.29; Si -1.40 -1.36 -8.28; Si -1.40 -1.36 8.28; Ti 1.99 1.07 -8.31; Ti 1.99 1.07 8.31; Ti 6.10 -0.09 -6.20; Ti 6.10 -0.09 6.20; Si -3.47 1.07 -8.29; Si -3.47 1.07 8.29; Si 1.27 3.51 -8.29; Si 1.27 3.51 8.29; Si -1.40 3.53 -8.28; Si -1.40 3.53 8.28; Si -0.79 -3.80 8.28; Si -0.79 -3.80 -8.28; Ti 4.05 -1.37 8.31; Ti 4.05 -1.37 -8.31; Ti -4.18 -1.37 -8.31; Ti -4.18 -1.37 8.31; Si 4.76 1.07 -8.29; Si 4.76 1.07 8.29; Si -7.58 -0.09 -6.22; Si -7.58 -0.09 6.22; Ti -0.07 -0.19 -10.35; Ti -0.07 -0.19 10.35; Ti -6.24 1.07 -8.31; Ti -6.24 1.07 8.31; Si 0.65 2.25 -10.35; Si 0.65 2.25 10.35; Si 0.65 -2.64 -10.35; Si 0.65 -2.64 10.35; Si 2.72 -0.22 -10.38; Si -2.85 -0.19 -10.35; Si 2.72 -0.22 10.38; Si -2.85 -0.19 10.35; Ti -2.13 2.25 -10.35; Ti -2.13 2.25 10.35; Ti -2.13 -2.64 -10.35; Ti -2.13 -2.64 10.35; Si 3.31 2.22 -10.38; Si 3.31 2.22 10.38; Si 3.31 -2.66 -10.38; Si 3.31 -2.66 10.38; Ti -0.07 4.69 -10.35; Ti -0.07 4.69 10.35; Si 5.38 -0.19 -10.35; Si 5.38 -0.19 10.35; Si -5.51 -0.22 -10.38; Si -5.51 -0.22 10.38; Si -0.80 -1.47 -12.41; Si -0.80 -1.47 12.41; Si -1.39 0.97 -12.41; Si -1.39 0.97 12.41; Si 1.25 0.96 -12.44; Si 1.25 0.96 12.44; Ti 2.00 -1.48 -12.49; Ti 2.00 -1.48 12.49; Si -0.80 3.42 -12.41; Si -0.80 3.41 12.41; Si -3.44 -1.48 -12.44; Si -3.44 -1.48 12.44; Si -1.39 -3.91 -12.41; Si -1.39 -3.91 12.41; Ti 2.00 3.40 -12.49; Ti 2.00 3.40 12.49; Si 1.25 -3.93 -12.44; Si 1.25 -3.92 12.44; Ti 4.04 0.96 -12.49; Ti 4.04 0.96 12.49; Ti -4.19 0.96 -12.49; Ti -4.19 0.96 12.49; Si 4.78 -1.48 -12.43; Si 4.78 -1.48 12.44; Si 0.55 -0.31 -14.47; Ti -2.11 -0.31 -14.47; Ti -0.09 2.13 -14.47; Ti -0.09 -2.75 -14.47; Si 2.62 1.93 -14.47; Si 3.42 -0.51 -14.47; Si -2.74 2.14 -14.47; Si -2.74 -2.75 -14.47; Si 2.62 -2.96 -14.47; Si -4.81 -0.51 -14.47; Ti 6.12 -0.31 -14.47; Si -7.68 -0.31 -14.47"}, "run_times": ["relaxations with the learned potential PET-MAD, which propose the guest's sites, 3 runs (96 to 168 atoms): 152 to 906 s each on 16 vCPUs (AMD EPYC).", "r²SCAN relaxation, 14 runs (96 to 169 atoms): 55 to 647 s each on 8 vCPUs (AMD EPYC, Intel Xeon).", "r²SCAN single point, with a search for lower electronic states, in the DFT code, 3 runs (96 to 97 atoms): 285 to 425 s each on 8 vCPUs (AMD EPYC).", "PBEsol stresses of the perfect crystal, for its lattice, in the DFT code (6 atoms): 76 s on 16 vCPUs (AMD EPYC).", "PBEsol single point, with a search for lower electronic states, in the DFT code, 2 runs (96 to 97 atoms): 188 to 196 s each on 8 vCPUs (AMD EPYC).", "RPBE stresses of the perfect crystal, for its lattice, in the DFT code (6 atoms): 59 s on 16 vCPUs (AMD EPYC).", "RPBE single point, with a search for lower electronic states, in the DFT code, 2 runs (96 to 97 atoms): 189 to 193 s each on 8 vCPUs (AMD EPYC).", "r²SCAN single point, with a search for lower electronic states, in the DFT code, 6 runs (168 to 169 atoms): 498 to 893 s each on 16 vCPUs (AMD EPYC, Intel Xeon).", "PBEsol single point, with a search for lower electronic states, in the DFT code, 4 runs (168 to 169 atoms): 20 to 33 s each on one H200.", "RPBE single point, with a search for lower electronic states, in the DFT code, 4 runs (168 to 169 atoms): 20 to 30 s each on one H200.", "r²SCAN relaxation, 5 runs (168 to 169 atoms): 29 to 45 s each on one H200.", "r²SCAN single point, with a search for lower electronic states, in the DFT code, 2 runs (168 to 169 atoms): 76 to 83 s each on one H200."]}